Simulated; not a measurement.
{"formula": "K2B4O7", "space_group": "P-1", "property": "relaxed structure and ground state", "method": {"name": "r²SCAN+D4", "program": "dft", "in_general": "The crystal is relaxed with density functional theory in a plane-wave PAW code, using r²SCAN+D4, with spin. That is r²SCAN, a meta-GGA functional, with the D4 correction for dispersion forces. DFT starts from a learned potential's guess (PET-MAD or PET-OMat) where that lies near the starting structure, and from the starting structure too where the guess goes far. A few collinear magnetic orders are tried wherever a moment survives, and the relaxation keeps the starting symmetry unless such an order lowers it. All this is at 0 K, for perfectly ordered crystals, without zero-point energy, spin–orbit coupling or a Hubbard U. D4 adds an attraction between pairs of atoms, whose strength goes by their elements, their numbers of neighbours and their estimated charges, and a term for triples. For many elements the pairs' strength can change abruptly with the number of neighbours, which put steps of up to 40 meV per atom in the energies of their measured crystals as we scaled the cells. Such steps turned up with Be, Na, Mg, K, Ca, Cr, Mn, Fe, Co, Ni, Rb, Sr, Tc, Ru, Pd, In, Sn, Cs, Ba, Eu, Re, Os, Tl and Pb, though seldom with some of them. Smaller ones, of up to about 7 meV per atom, also turned up with some of the other elements, most often Mo and W."}, "notes": ["The dispersion term of r²SCAN+D4 can change abruptly with an atom's number of neighbours. As we scaled measured crystals' cells, this put steps of up to 12 meV per atom in the energies of some with K. We didn't check this crystal or its elements' references for such a step. One could make its cell and energy wrong."], "values": {"volume_Å3_per_atom": 11.77, "density_g_per_cm3": 2.53, "formation_energy_eV_per_atom": -2.584, "band_gap_eV": 5.57, "least_direct_gap_eV": 5.62, "magnetic_order": "none"}, "structure": {"cell": {"a": 6.48, "b": 9.532, "c": 10.364, "alpha": 89.46, "beta": 77.25, "gamma": 78.76}, "sites": [["K", "2i", 0.1231, 0.1273, 0.0427], ["K", "2i", 0.1634, 0.5225, 0.127], ["K", "2i", 0.2438, 1.0057, 0.4045], ["K", "2i", 0.291, 0.6279, 0.5037], ["B", "2i", 0.0472, 0.1531, 0.7317], ["B", "2i", 0.1646, 0.3026, 0.5471], ["B", "2i", 0.3118, 0.9107, 0.7285], ["B", "2i", 0.3124, 0.3129, 0.7492], ["B", "2i", 0.3697, 0.8103, 0.1575], ["B", "2i", 0.3766, 0.5559, 0.8137], ["B", "2i", 0.3805, 0.2998, 0.3153], ["B", "2i", 0.4472, 0.7795, 0.9057], ["O", "2i", 0.009, 0.2299, 0.6101], ["O", "2i", 0.154, 0.8712, 0.1814], ["O", "2i", 0.1529, 0.231, 0.8053], ["O", "2i", 0.175, 0.0103, 0.6759], ["O", "2i", 0.1763, 0.3238, 0.4143], ["O", "2i", 0.2683, 0.4458, 0.8333], ["O", "2i", 0.3044, 0.9046, 0.8612], ["O", "2i", 0.2975, 0.3534, 0.6115], ["O", "2i", 0.3303, 0.657, 0.9146], ["O", "2i", 0.3474, 0.2549, 0.1907], ["O", "2i", 0.4591, 0.8142, 0.6384], ["O", "2i", 0.4615, 0.7642, 0.2615], ["O", "2i", 0.4706, 0.4341, 0.2999], ["O", "2i", 0.4927, 0.8051, 0.0324]], "relaxed_in": "r²SCAN+D4", "starting_structure": "a measured one from the Crystallography Open Database", "before_relaxation": {"space_group": "P-1", "cell": {"a": 6.484, "b": 9.604, "c": 10.413, "alpha": 89.28, "beta": 77.25, "gamma": 78.75}, "sites": [["K", "2i", 0.1306, 0.1249, 0.0414], ["K", "2i", 0.1639, 0.52, 0.1255], ["K", "2i", 0.2508, 0.9988, 0.4071], ["K", "2i", 0.2876, 0.6257, 0.5026], ["B", "2i", 0.0498, 0.1547, 0.7321], ["B", "2i", 0.1685, 0.3, 0.5461], ["B", "2i", 0.3088, 0.9112, 0.7296], ["B", "2i", 0.3134, 0.3137, 0.7492], ["B", "2i", 0.3668, 0.8075, 0.1562], ["B", "2i", 0.3747, 0.5566, 0.8119], ["B", "2i", 0.3839, 0.2978, 0.3157], ["B", "2i", 0.4431, 0.7772, 0.9055], ["O", "2i", 0.0119, 0.23, 0.6102], ["O", "2i", 0.1519, 0.8687, 0.181], ["O", "2i", 0.1553, 0.2313, 0.8057], ["O", "2i", 0.1762, 0.0121, 0.6775], ["O", "2i", 0.1803, 0.3206, 0.4147], ["O", "2i", 0.2669, 0.4467, 0.8306], ["O", "2i", 0.2982, 0.9015, 0.8621], ["O", "2i", 0.3034, 0.3501, 0.6101], ["O", "2i", 0.329, 0.6545, 0.9134], ["O", "2i", 0.351, 0.2554, 0.1907], ["O", "2i", 0.4554, 0.8167, 0.639], ["O", "2i", 0.4593, 0.7619, 0.2593], ["O", "2i", 0.4749, 0.431, 0.3019], ["O", "2i", 0.4884, 0.8023, 0.0314]]}}, "measured": ["Measured at an unlisted temperature: a = 6.484 Å, b = 9.604 Å, c = 10.413 Å, α = 89.28°, β = 77.25° and γ = 78.75° (Krogh-Moe, Acta Crystallographica B 28, 3089, 1972; COD 2107366). The relaxed volume is 1.3% smaller. In the measured cell, the relaxed fractional coordinates put every atom within 0.09 Å of its measured place."], "notes_on_the_results": {"notes": ["Relaxed K₂B₄O₇: space group P-1, 52 atoms in the primitive cell, 11.77 Å³ per atom, 2.53 g/cm³", "Neighbours: K1 has 8 O (6 at 2.62 to 2.82 and 2 at 3.19 to 3.23 Å) [2 more O at 3.49 to 3.52 Å]. K2 has 10 O at 2.66 to 3.52 Å [2 more O at 3.57 to 3.63 Å]. K3 has 10 O at 2.71 to 3.40 Å and 1 K at 3.36 Å [1 more O at 3.65 Å]. K4 has 8 O at 2.64 to 2.91 Å [1 more O at 3.32 Å]. B1, B4, B7 and B8 have 4 O at 1.43 to 1.50 Å. B2, B3, B5 and B6 have 3 O at 1.36 to 1.38 Å. O1 and O9 have 2 B at 1.37 to 1.50 Å (117 to 121° apart) and 3 K (1 at 2.64 to 2.66 and 2 at 2.97 to 3.33 Å). O2 and O11 have 2 B at 1.37 to 1.50 Å (120 to 137° apart) and 3 K (2 at 2.78 to 2.88 and 1 at 3.23 to 3.40 Å). O3, O4, O5, O7, O8 and O12 have 2 B at 1.36 to 1.50 Å (117 to 130° apart) and 2 K at 2.62 to 3.04 Å. O6 has 2 B at 1.36 and 1.49 Å (127° apart) and 2 K at 2.69 and 3.03 Å. O10 has 2 B at 1.44 and 1.46 Å (110° apart) and 3 K (1 at 2.74, 1 at 2.77 and 1 at 3.30 Å). O13 has 2 B at 1.38 and 1.50 Å (117° apart) and 3 K (1 at 2.72, 1 at 2.81 and 1 at 2.96 Å). O14 has 2 B at 1.36 and 1.44 Å (132° apart) and 1 K at 2.64 Å. The shortest K–B distance is 3.04 Å and K–K 3.26 Å.", "Formation energy: −2.584 eV per atom, from bcc K (space group Im-3m), α-rhombohedral B (space group R-3m) and O₂ molecules.", "Magnetism: no moments survive from a start with parallel spins.", "Band gap (r²SCAN+D4): 5.57 eV, indirect, from a point near k = (0.46, 0.38, 0.25) to Γ. The least direct gap is 5.62 eV, at Γ. Here k is in the reciprocal axes of the conventional cell."]}, "run_times": {"this_calculation": ["The learned potential PET-MAD, first guess at the structure, which DFT may not use (52 atoms): 28 s on 4 vCPUs (Intel Xeon).", "r²SCAN+D4 single point, 2 runs (52 atoms): 18 s (72 k-points) and 25 s (18 k-points, spin-polarised) on 16 vCPUs.", "r²SCAN+D4 relaxation (52 atoms, 18 k-points, 6 steps): 35 s on 16 vCPUs (Intel Xeon).", "r²SCAN+D4 single point with band energies, 2 runs (52 atoms, 18 k-points): 22 s (bands at 22 k-points) and 1.7 min (bands at 74 k-points) on 16 vCPUs.", "Together these used 55 vCPU-minutes."]}}